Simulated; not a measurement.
{"formula": "NaSrCoH6", "space_group": "F-43m", "property": "elastic stiffness", "method": {"name": "r²SCAN, from the stresses under strains of about 1% with the atoms relaxed, at 0 K", "program": "dft", "known_error": "In our tests of r²SCAN on semiconductors and insulators without moments, the bulk modulus was typically 6% from the measured one (167 crystals), and the shear modulus 4%, mostly too high (57)."}, "notes": ["The constants are the independent ones, in Voigt's notation.", "The first three moduli are a polycrystal's, as Hill's means of Reuss's and Voigt's bounds, and they give the sound speeds and the Debye temperature. The hydrostatic bulk modulus is a single crystal's, in the limit of zero pressure. The minimum conductivity is Cahill's estimate of what vibrations alone would carry in the same solid fully disordered, at high temperature, and isn't the crystal's.", "An elastically stable crystal can still have unstable vibrations.", "The remaining notes are on the crystal's structure and ground state.", "The gap in r²SCAN is typically 20 to 30% too narrow, by our tests."], "structure": {"cell": {"a": 7.229}, "sites": [["Na", "4a", 0, 0, 0], ["Sr", "4b", 0.5, 0.5, 0.5], ["Co", "4c", 0.25, 0.25, 0.25], ["H", "24g", 0.0372, 0.25, 0.25]], "relaxed_in": "r²SCAN", "starting_structure": "a calculated one, made by putting other elements into a structure from the Materials Project or the Crystallography Open Database and relaxing it with the learned potential PET-OMat"}, "values": {"bulk_modulus_GPa": 42.4, "shear_modulus_GPa": 27.6, "young_modulus_GPa": 68.0, "poisson_ratio": 0.23, "elastically_stable": true, "elastic_constants_GPa": {"C11": 81.9, "C12": 22.7, "C44": 26.3}, "density_g_per_cm3": 3.09, "hydrostatic_bulk_modulus_GPa": 42.4, "bulk_modulus_bounds_GPa": [42.4, 42.4], "shear_modulus_bounds_GPa": [27.6, 27.6], "universal_anisotropy_index": 0.01, "bulk_over_shear_modulus": 1.54, "young_moduli_along_x_y_z_GPa": [72.0, 72.0, 72.0], "linear_compressibilities_along_x_y_z_per_TPa": [7.86, 7.86, 7.86], "longitudinal_sound_speed_km_per_s": 5.07, "transverse_sound_speed_km_per_s": 2.99, "mean_sound_speed_km_per_s": 3.31, "debye_temperature_K": 450, "minimum_lattice_thermal_conductivity_W_per_m_K": 1.3}, "ground_state": {"method": "r²SCAN", "program": "dft", "energy_above_hull_meV_per_atom": 0, "magnetic_order": "none"}, "run_times": {"this_property": ["r²SCAN relaxation in a fixed cell for the elastic constants, 3 runs (9 atoms, 6×6×6 k-mesh): from 5 s (1 step) to 16 s (5 steps) on 4 vCPUs (Intel Xeon), summing to 35 s."]}}